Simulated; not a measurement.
{"formula": "Ba2PdCuZn6", "space_group": "Fm-3m", "property": "optical response and colour of a metal", "method": {"name": "r²SCAN", "program": "dft", "known_error": "In our tests on 21 metals, its reflectance near 633 nm missed the measured one by 4 percentage points in the median, but by 19 to 28 in copper, TiN and AuAl₂, and in an earlier test by 38 in VN."}, "notes": ["The spectrum is that of independent particles, without local fields or spin–orbit coupling. The free electrons' damping isn't calculated, but taken as 0.1 eV. The transitions between bands are smeared by 0.1 eV, and their lifetimes, which would smooth peaks and dips, are left out.", "A reflectance is a flat surface's at normal incidence, and the colour is that of its mirror reflection in daylight. They and ε are means over polarisations. The film is free-standing and has that mean ε, and the sunlight is AM1.5G. The sphere is far smaller than the wavelength, and a value for a range is a mean over photon energy.", "The lowest plasmon is taken as the first energy at which ε₁ rises through zero with an ε₂ under 2, or under 5 if that zero is sharp. The strongest peak of energy loss can lie far higher. Over 8 eV ε₁ often grazes zero, so the plasmon can be many eV wide, and another zero could have counted. Its energy hasn't been tested against measurement."], "values": {"unscreened_plasma_energy_of_free_electrons_eV": 3.63, "lowest_plasmon_eV": 10.54, "interband_onset_eV": null, "reflectance_percent": {"450 nm": 60, "550 nm": 58, "633 nm": 54, "650 nm": 54}, "permittivity_at_633_nm": {"ε1": 4.9, "ε2": 25}, "interband_ε2": {"0.5 eV": 22, "0.75 eV": 30, "1 eV": 11, "1.25 eV": 11, "1.5 eV": 13, "2 eV": 24, "3 eV": 10, "5 eV": 5.0}, "colour_CIELAB": {"L*": 80, "a*": -2, "b*": -2, "C*": 3}, "sunlight_absorbed_by_an_opaque_piece_percent": 46, "daylight_through_a_10_nm_film_percent": 19, "absorption_of_a_small_sphere_in_water_um2_per_um3": {"400 to 700 nm": 16, "700 to 1350 nm": 7.0}, "mean_interband_ε2_from_800_to_2500_nm": 17}, "structure": {"cell": {"a": 9.661}, "sites": [["Ba", "8c", 0.25, 0.25, 0.25], ["Pd", "4a", 0, 0, 0], ["Cu", "4b", 0.5, 0.5, 0.5], ["Zn", "24e", 0.2546, 0, 0]], "relaxed_in": "r²SCAN", "starting_structure": "a calculated one from the Alexandria database"}, "ground_state": {"method": "r²SCAN", "program": "dft", "energy_above_hull_meV_per_atom": 102, "magnetic_order": "none"}, "notes_on_the_results": {"notes": ["The mean ε₁ first rises through zero at 1.12 eV, but with an ε₂ of 11 that is too damped to count as a plasmon. The lowest zero that is sharp, or has little loss, is the plasmon at 10.54 eV.", "Up to 8 eV, the mean ε₂ of the transitions between bands has local peaks of 24 at 2.0 eV and 7.0 at 4.4 eV. It is already over 1 at 0.3 eV, the lowest energy that is looked at, so no onset is given. A clear window, in which it stays under 1 just above the plasmon, is looked for only where the plasmon lies under 5 eV.", "Between 0.5 and 5 eV, a small sphere of it in water absorbs with its most prominent peak at 3.99 eV, where its cross-section for each volume is 72 μm² per μm³ and ε is −1.9 + 5.5i. By 5 eV that cross-section has risen further, to 106. The sphere's plasmon needs ε₁ near −3.5 and a small ε₂."]}, "run_times": {"this_property": ["r²SCAN single point with independent-particle optics (10 atoms, 7×7×7 k-mesh, 145 bands, k·p interpolation between the k-points): 64 s on 4 vCPUs (AMD EPYC)."]}}